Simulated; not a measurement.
{"formula": "Li2Sb(CO3)(PO4)", "space_group": "P2_1/m", "property": "effective masses", "method": {"name": "r²SCAN without spin–orbit coupling or phonons, as the bare bands' conductivity masses, averaged over each edge's carriers at 300 K", "program": "The DFT code and BoltzTraP2 26.3.1", "known_error": "In our tests against HSE06 with spin–orbit coupling, r²SCAN's mean masses were 8% off for the electrons of 12 semiconductors and 13% off for the holes of nine, which were mostly too light."}, "notes": ["A carrier's mass is the harmonic mean over directions.", "The distance to the next band is the least at one k-point, among the states within 0.1 eV of the edge.", "Spin–orbit coupling on its heavy atoms can change the masses markedly.", "Values are capped at 50 mₑ. A heavier mass is only rough, and the interpolation's noise can make it far too light.", "Coordinates of k are in the reciprocal axes of the conventional cell.", "The remaining notes are on the crystal's structure and ground state.", "The gap in r²SCAN is typically 20 to 30% too narrow, by our tests."], "caution": "The crystal's structure or ground state is in some doubt; see the notes after the results.", "values": {"electron_mass_mₑ": 1.5, "electron_masses_by_direction_mₑ": {"along b": 0.64, "at 22° from [10−1]": 4.8, "at 11° from [101]": 5.7}, "electron_density_of_states_mass_mₑ": 5.2, "effective_density_of_conduction_states_at_300_K_per_cm3": 3e+20, "conduction_bottom_at": "near k = (0.5, 0.48, −0.5)", "distance_to_the_next_conduction_band_eV": 0.0, "hole_mass_mₑ": 1.3, "hole_masses_by_direction_mₑ": {"along b": 0.66, "along a": 1.4, "normal to the ab plane": "over 50"}, "hole_density_of_states_mass_mₑ": 4.1, "effective_density_of_valence_states_at_300_K_per_cm3": 2.1e+20, "valence_top_at": "near k = (0.5, 0.48, −0.5)", "distance_to_the_next_valence_band_eV": 0.0}, "structure": {"cell": {"a": 5.073, "b": 6.613, "c": 9.304, "beta": 95.19}, "sites": [["Li", "4f", 0.229, 0.0529, 0.2046], ["Sb", "2e", 0.1682, 0.25, 0.6376], ["C", "2e", 0.1575, 0.25, 0.9191], ["P", "2e", 0.7568, 0.25, 0.3672], ["O", "2e", 0.1245, 0.25, 0.05], ["O", "2e", 0.3806, 0.25, 0.8643], ["O", "2e", 0.4711, 0.25, 0.307], ["O", "2e", 0.7787, 0.25, 0.5359], ["O", "2e", 0.9481, 0.25, 0.8196], ["O", "4f", 0.0866, 0.5651, 0.6824]], "relaxed_in": "r²SCAN", "starting_structure": "a calculated one from the Materials Project"}, "ground_state": {"method": "r²SCAN", "program": "dft", "energy_above_hull_meV_per_atom": 41, "magnetic_order": "none"}, "notes_on_the_results": {"notes": ["Holes, whose edge lies at a point near k = (0.5, 0.48, −0.5): 0.66 mₑ along b, 1.37 along a and 63 normal to the ab plane, with a harmonic mean of 1.32. Their density-of-states mass, with all bands and valleys, is 4.13 mₑ. Two bands meet at the edge, to within 5 meV.", "The remaining notes are on the crystal's structure and ground state.", "The crystal's relaxation moved far from the starting structure.", "Learned potentials relaxed some other structures of this formula and put them higher, and DFT didn't calculate them, so one may still be lower."]}, "run_times": {"this_property": ["r²SCAN single point with band energies, 6 runs (24 atoms, 36 k-points): from 11 s (bands at 131 k-points) to 38 s (bands at 320 k-points) on 16 vCPUs (Intel Xeon), summing to 2.0 min.", "r²SCAN single point with band energies (24 atoms, 36 k-points, bands at 1 k-point): 18 s on 4 vCPUs (Intel Xeon).", "BoltzTraP2, band interpolation and Boltzmann transport (24 atoms, 4 bands, 696 irreducible k-points): 30 s on 4 vCPUs (AMD EPYC).", "Together these used 36 vCPU-minutes."]}}